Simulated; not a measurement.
{"formula": "SrSiO3", "space_group": "C2/c", "property": "point defect", "of": {"defect": "interstitial H"}, "method": {"name": "HSE06 supercell at one k-point, with the atoms held where r²SCAN left them after a search in PBEsol, and corrected for its size", "program": "VASP 6.6.1, with our DFT code for the band gap and the permittivities, and pydefect 0.10.1 for the correction", "known_error": "Hydrogen's levels were 0.09 eV from measured ones on average in eight semiconductors, though in wide gaps it came out deep where a shallow state is also seen."}, "notes": ["Charges from +1 to −1 were calculated, in a supercell of 90 atoms whose images lie 10.9 Å apart. There, at one mean-value k-point, away from Γ, VASP relaxed eleven defect structures with PBEsol, and then, with r²SCAN, the best at each charge that the defect held. A relaxation stops, often at its first step in the second functional, once it is predicted to gain under 4 meV more in the first or 8 meV in the second, and that gain is counted. One that runs out of steps may have up to 50 meV left. The size correction (after Kumagai and Oba) uses a static permittivity of 6.4 to 7.6 by axis.", "Only its likeliest places were calculated, so a lower one may have been missed. Only the nearest neighbours are listed, so longer bonds may be left out.", "The remaining notes are on the crystal's structure and ground state.", "The gap in r²SCAN is typically 20 to 30% too narrow, by our tests."], "caution": "Some of these results are doubtful; see the notes after them.", "structure": {"cell": {"a": 12.346, "b": 7.152, "c": 10.892, "beta": 111.61}, "sites": [["Sr", "4c", 0.25, 0.25, 0], ["Sr", "8f", 0.0869, 0.2404, 0.4991], ["Si", "4e", 0, 0.8316, 0.25], ["Si", "8f", 0.1239, 0.4579, 0.2463], ["O", "4e", 0, 0.3686, 0.25], ["O", "8f", 0.0472, 0.0654, 0.8892], ["O", "8f", 0.1067, 0.3105, 0.7482], ["O", "8f", 0.127, 0.4079, 0.105], ["O", "8f", 0.2224, 0.4059, 0.3846]], "relaxed_in": "r²SCAN", "starting_structure": "a measured one from the Crystallography Open Database"}, "values": {"host_band_gap_eV": 6.42, "stable_charges": [1, -1], "transition_levels": [{"charges": "+1/-1", "above_valence_band_eV": 4.37, "below_conduction_band_eV": 2.05}]}, "ground_state": {"method": "r²SCAN", "program": "our DFT code", "energy_above_hull_meV_per_atom": 0, "magnetic_order": "none"}, "notes_on_the_results": {"notes": ["VASP then ran HSE06 on three of the defect's structures and on the perfect cell, with the atoms held. Those are the states that were stable in r²SCAN or might become so, and the hybrid hasn't tested any other charge. The valence-band top is the perfect cell's highest level, moved by r²SCAN's step from its k-point to the true top, and the gap of 6.4 eV is HSE06's by our DFT code.", "As the Fermi level rises through the gap, the defect's charge goes from +1 to −1. (+1/−1) lies 4.37 eV above the valence-band top and 2.05 eV below the conduction-band bottom. It takes more than one electron at once (negative U), and there the charge 0 lies 0.88 eV higher.", "Counting from the valence-band top, the study from r²SCAN's energies, in the same gap, has (+1/−1) at 4.26 eV.", "At a charge of +1, it has 1 O at 1.01 Å. At a charge of −1, it has 1 Si at 1.61 Å.", "HSE06 often makes so wide a gap too narrow, by a few tenths of an eV or, in the widest, by over 2 eV, so levels may lie further from one edge or both than is given, and one just inside the true gap may be missed."]}, "run_times": {"this_property": ["Our DFT code, r²SCAN single point (30 atoms, 24 k-points): 13 s on 4 vCPUs (AMD EPYC).", "Our DFT code, HSE06 single point with band energies (30 atoms, 15 k-points, bands at 1 k-point): 87 s on 16 vCPUs (AMD EPYC).", "Our DFT code, r²SCAN single point with band energies (30 atoms, 48 k-points, bands at 4 k-points): 8 s on 16 vCPUs (AMD EPYC).", "Our DFT code, r²SCAN DFPT Γ-point phonons, permittivity and Born charges with their ground state (30 atoms, 24 k-points, further k-points of its own for the field's response): 66 s on 16 vCPUs (AMD EPYC).", "pydefect, finite-size charge corrections, 13 runs: 2 to 3 s each on 4 vCPUs, summing to 34 s.", "Its runs, timed or not, include those on the perfect crystal, and the semilocal search for the defect's structures."]}}